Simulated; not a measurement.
{"formula": "ZnSb2O(PO4)2", "space_group": "P2_12_12_1", "property": "spin–orbit splittings at the band edges", "method": {"name": "r²SCAN with spin–orbit coupling", "program": "dft", "known_error": "In our tests on 11 semiconductors with no atom heavier than tellurium, r²SCAN's split-off energies were typically 5% under the measured ones (in Carrier and Wei, arXiv:cond-mat/0403409), while its gaps are usually too narrow, and its spin splittings have had only one test against measurement (Sakano et al., arXiv:1205.3005)."}, "notes": ["The bands, and so the gap, were made self-consistent with spin–orbit coupling, with no atom moved.", "Coordinates of k are in the reciprocal axes of the conventional cell.", "The remaining notes are on the crystal's structure and ground state.", "The gap in r²SCAN is typically 20 to 30% too narrow, by our tests."], "caution": "The crystal's structure or ground state is in some doubt; see the notes after the results.", "structure": {"cell": {"a": 6.509, "b": 6.843, "c": 18.479}, "sites": [["Zn", "4a", 0.0952, 0.0378, 0.0228], ["Sb", "4a", 0.0327, 0.6833, 0.1482], ["Sb", "4a", -0.0768, 0.455, 0.8318], ["P", "4a", 0.1161, 0.49, -0.0034], ["P", "4a", 0.0262, 0.9312, 0.8417], ["O", "4a", 0.0757, 0.7093, 0.8331], ["O", "4a", 0.1138, 0.3189, 0.0486], ["O", "4a", 0.1088, 0.6845, 0.0437], ["O", "4a", 0.0898, 0.0037, 0.9152], ["O", "4a", -0.1429, 0.4483, 0.3485], ["O", "4a", 0.2075, 0.4579, 0.6753], ["O", "4a", 0.0851, -0.0059, 0.5492], ["O", "4a", 0.3591, -0.0376, 0.2808], ["O", "4a", 0.3023, 0.5034, 0.9475]], "relaxed_in": "r²SCAN", "starting_structure": "a calculated one from the Materials Project"}, "values": {"r²SCAN_gap_without_the_coupling_eV": 4.24, "r²SCAN_gap_with_the_coupling_eV": 4.18, "valence_top_at": "near k = (0.46, 0.42, 0)", "conduction_bottom_at": "near k = (0.5, 0.33, 0)", "valence_spin_splitting_meV": 4, "conduction_spin_splitting_meV": 0}, "ground_state": {"method": "r²SCAN", "program": "dft", "energy_above_hull_meV_per_atom": 43, "magnetic_order": "none"}, "notes_on_the_results": {"notes": ["Without the coupling, neither edge is a threefold level that lies clear of the other bands, so no split-off energy is given.", "Spins at the valence edge: the band's two branches lie 3.6 meV apart. The edge lies 0.086 Å⁻¹ from the zone-boundary point k = (0.5, 0.5, 0), where time reversal makes them meet, and 6.9 meV higher than the band there. That is more than the splitting, so the edge has been moved by something else, and no linear coefficient describes it.", "Spins at the conduction edge: the band's two branches lie within 1 meV of each other. The edge lies 0.153 Å⁻¹ from the zone-boundary point k = (0.5, 0.5, 0), where time reversal makes them meet, and 18 meV lower than the band there. That is more than the splitting, so the edge has been moved by something else, and no linear coefficient describes it.", "The remaining notes are on the crystal's structure and ground state.", "The crystal's relaxation moved far from the starting structure."]}, "run_times": {"this_property": ["r²SCAN+SOC single point with band energies (56 atoms, 12 k-points, with a search for the band edges over many further k-points): 16 min on 16 vCPUs (Intel Xeon)."]}}